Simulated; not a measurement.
{"formula": "C4H6O3S2", "space_group": "P2_1/c", "property": "Bader charges", "method": {"name": "r²SCAN+rVV10, with Bader's analysis of the density", "program": "our DFT code", "known_error": "In our tests on over 100 crystals, our DFT code's and VASP's mean charges of an element differed by 0.01 e in the median, and by about 0.3 e at most, in perchlorates, where our DFT code's match a calculation with all the electrons."}, "notes": ["Sites are numbered by element in the order of the structure's list, and are given only where an element's atoms differ by 0.05 e or more.", "A Bader charge is not an oxidation state: in a salt it's usually smaller, and in an alloy it also counts how the atoms share the space.", "Our own script averages the atoms' charges, and gives any maximum of the density on a bond between two like atoms of a non-metal or metalloid to those atoms.", "The remaining notes are on the crystal's structure and ground state.", "In a crystal of molecules, the gap in r²SCAN+rVV10 was typically 35 to 45% narrower than by G₀W₀ in our tests."], "structure": {"cell": {"a": 6.947, "b": 10.56, "c": 8.982, "beta": 93.19}, "sites": [["C", "4e", 0.0452, 0.2305, 0.1183], ["C", "4e", 0.2482, 0.6652, 0.7303], ["C", "4e", 0.2958, 0.1341, 0.9889], ["C", "4e", 0.3546, 0.5932, 0.8545], ["H", "4e", 0.133, 0.6053, 0.6815], ["H", "4e", 0.2817, 0.2044, 0.9002], ["H", "4e", 0.3185, 0.0402, 0.9433], ["H", "4e", 0.3465, 0.686, 0.6424], ["H", "4e", 0.412, 0.1604, 0.0694], ["H", "4e", 0.4931, 0.06, 0.3943], ["O", "4e", 0.1176, 0.3752, 0.5628], ["O", "4e", 0.3813, 0.6337, 0.9818], ["O", "4e", 0.4179, 0.0162, 0.3092], ["S", "4e", 0.1272, 0.1254, 0.6009], ["S", "4e", 0.155, 0.6848, 0.2836]], "relaxed_in": "r²SCAN+rVV10", "starting_structure": "a measured one from the Crystallography Open Database"}, "values": {"mean_charges_e": {"C": 0.52, "H": 0.19, "O": -1.21, "S": 0.22}, "charges_of_unlike_sites_e": {"C1": 0.11, "C2": -0.14, "C3": 0.4, "C4": 1.71, "H1": 0.13, "H2": 0.07, "H3": 0.07, "H4": 0.12, "H5": 0.07, "H6": 0.66, "O1": -1.13, "O2": -1.26, "O3": -1.23}, "mean_basin_volumes_Å3": {"C": 8.1, "H": 5.4, "O": 15.4, "S": 26.6}}, "ground_state": {"method": "r²SCAN+rVV10", "program": "our DFT code", "energy_above_hull_meV_per_atom": 212, "magnetic_order": "none"}, "notes_on_the_results": {"notes": ["The remaining notes are on the crystal's structure and ground state.", "Its volume ends 5% smaller than in the measured structure from which it began. The calculation leaves out thermal and zero-point expansion."]}, "run_times": {"this_property": ["Our DFT code, r²SCAN+rVV10 single point with Bader charges (60 atoms, 72 k-points): 31 s on 16 vCPUs (AMD EPYC)."]}}